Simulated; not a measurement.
{"formula": "Mg2PdAg5", "space_group": "Pbam", "property": "electric field gradients and quadrupole couplings", "method": {"name": "r²SCAN", "program": "our DFT code", "known_error": "In our tests on 74 crystals, 83 quadrupole couplings of various elements lay typically 10% from the measured ones, and within 25% four times in five, though small ones can be far off."}, "notes": ["The gradients are for atoms at rest. Vzz is the tensor's principal value of largest size. A coupling is the size of eQVzz/h, for the isotope's tabulated quadrupole moment Q (Stone, IAEA, INDC(NDS)-0833, 2021). A site's number counts its element's sites in the structure's order.", "The gradient at Pd is what is left of large parts that cancel. In our repeats of gradients over 0.3 × 10²¹ V/m² that passed our other checks, our DFT code's and VASP's sizes differed by over a quarter at 3 of 36 sites of Pd and 12 of 55 of Pt."], "caution": "Some of these results are doubtful; see the notes after them.", "values": {"sites": {"Mg": {"Vzz_1e21_V_per_m2": 0.29, "asymmetry": 0.36, "Vzz_axis": "at 90° to its shortest bond (to Pd)", "isotope": "25Mg", "quadrupole_coupling_size_MHz": 1.4, "highest_NQR_line_MHz": 0.409}, "Pd": {"Vzz_1e21_V_per_m2": -5.27, "asymmetry": 0.17, "isotope": "105Pd", "quadrupole_coupling_size_MHz": 84.0, "highest_NQR_line_MHz": 25.1}, "Ag1": {"Vzz_1e21_V_per_m2": -5.17, "asymmetry": 0.48}, "Ag2": {"Vzz_1e21_V_per_m2": -4.2, "asymmetry": 0.62}, "Ag3": {"Vzz_1e21_V_per_m2": -4.13, "asymmetry": 0.05}}}, "structure": {"cell": {"a": 5.822, "b": 11.632, "c": 4.011}, "sites": [["Mg", "4g", 0.2259, 0.1169, 0], ["Pd", "2b", 0, 0, 0.5], ["Ag", "2d", 0, 0.5, 0.5], ["Ag", "4g", 0.2378, 0.3724, 0], ["Ag", "4h", 0.0172, 0.7498, 0.5]], "relaxed_in": "r²SCAN", "starting_structure": "a calculated one from the Alexandria database"}, "ground_state": {"method": "r²SCAN", "program": "our DFT code", "energy_above_hull_meV_per_atom": 27, "magnetic_order": "none"}, "notes_on_the_results": {"notes": ["At Mg, a coarser mesh of k-points changes the gradient by 8%.", "At Pd, Ag1, Ag2 and Ag3, a coarser mesh of k-points may change the gradient by up to a quarter, or by 0.04 × 10²¹ V/m² where it is small."]}, "run_times": {"this_property": ["Our DFT code, r²SCAN single point with electric field gradients, 2 runs (16 atoms): 16 s (324 k-points) and 27 s (704 k-points) on 16 vCPUs (AMD EPYC)."]}}